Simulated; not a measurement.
{"formula": "Nb2Cr3Mn", "space_group": "R-3m", "property": "magnetic moments under pressure", "method": {"name": "r²SCAN, from cells of slightly less and more volume with the shape and atoms relaxed, at 0 K", "program": "dft", "known_error": "In our tests of r²SCAN on three strongly magnetic metals, the net moment's fall with pressure was within 12% of the measured one in two of them, but three times too small in YFe₂, and in 29 crystals whose d ln m/d ln V was 1 or more, another meta-GGA found no magnetic order in half, and typically differed by a factor of two in the rest."}, "notes": ["r²SCAN can give V, Cr or Mn moments that are too large, or that the real metal lacks, and may then make it far too soft. In one test, on ten metals in which a third or more of the atoms were of those elements and had at least 1 μB, three bulk moduli were 24 to 43% below the measured ones, and the rest within 18%.", "The remaining notes are on the crystal's structure and ground state.", "r²SCAN puts the magnetic metals Cr, Fe and Co too low in energy beside many of their compounds, so one that has been made can seem unstable, most of all where that element is among its competing phases.", "r²SCAN can give a metal moments that are too large, or that the real one lacks, and can choose the wrong order."], "caution": "Some of these results are doubtful; see the notes after them.", "structure": {"cell": {"a": 4.854, "c": 12.411}, "sites": [["Nb", "6c", 0, 0, 0.3765], ["Cr", "9d", 0.5, 0, 0.5], ["Mn", "3a", 0, 0, 0]], "relaxed_in": "r²SCAN", "starting_structure": "a calculated one from the Alexandria database"}, "values": {"log_moment_slope_with_log_volume": 5.84, "hydrostatic_bulk_modulus_GPa": 151}, "ground_state": {"method": "r²SCAN", "program": "dft", "energy_above_hull_meV_per_atom": 133, "magnetic_order": "ferrimagnetic", "kind_of_order_is_decided_in_this_method": false}, "notes_on_the_results": {"notes": ["With 2% less and more volume (steps of 0.02 in ln V), and the shape and atoms relaxed, in the same magnetic order, the pressure changes by +3.22 and −2.81 GPa, which is a bulk modulus of 151 GPa. Each 1% of volume changes a by 0.34% and c by 0.32%.", "The integral of the spin density's size, which is 1.15 μB per atom, changes by −11.67% when squeezed and by +11.70% when stretched, so d ln m/d ln V is 5.84. The net moment changes by −0.118 and +0.107 μB per formula unit.", "Its elastic constants didn't settle whether the structure is mechanically stable, and these results are for it with its symmetry kept.", "The remaining notes are on the crystal's structure and ground state.", "The magnetic order is undecided, since the lowest states are too close to rank with confidence.", "In its magnetic order, a distortion strains the crystal by up to 2.9%, which is averaged out in the structure that is given."]}, "run_times": {"this_property": ["r²SCAN relaxation in a fixed cell, 7 runs (6 atoms, 10×10×10 k-mesh, spin-polarised): from 18 s to 29 s (both of those: 3 steps) on 16 vCPUs (AMD EPYC), summing to 2.8 min."]}}